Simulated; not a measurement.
{"formula": "Mn2Rh9Ir", "space_group": "P4/mmm", "property": "magnetocrystalline anisotropy and orbital moments", "method": {"name": "r²SCAN with spin–orbit coupling, in the projected form, by second variation, summed by tetrahedra", "program": "dft", "known_error": "On 20 ferromagnetic metals in our tests, given their measured structures and orders, it had the measured easy direction for 16 and the anisotropy constant within a factor of two for 10, but another order can reverse its sign. r²SCAN has no unique form for spins that can tilt. On 60 random magnets with small cells, in the DFT code but with smearing, older PAW data and coarser k-meshes, the spin–orbit part in its multicollinear form, which we trust less, differed from the projected form's by a median of 21%, and had the other sign for 6. In the projected form, second variation came within 10% of self-consistent runs for 56 of the 58 of those that had both."}, "notes": ["In the calculated order, spins are opposed in all of the Mn–Mn pairs at 3.78 Å and in none at 3.80 Å. The real crystal's pattern can be another.", "With so heavy an element, second variation can be a third off a self-consistent result.", "The anisotropy is for 0 K, and includes the dipolar energy. We haven't tested the orbital moments against measurements.", "An element's sites are numbered as they come in the structure.", "The remaining notes are on the crystal's structure and ground state.", "r²SCAN can give a metal moments that are too large, or that the real one lacks, and can choose the wrong order."], "values": {"anisotropy_constant_MJ_per_m3": -0.27, "anisotropy_energy_meV_per_magnetic_atom": -0.14, "easy_plane_at_right_angles_to": "c", "direction_is_clear_of_the_k_point_error": true, "orbital_moments_μB": {"spins along c": {"Mn": 0.021, "Rh3": -0.028, "Rh4": 0.013}, "spins along [110]": {"Mn": 0.027, "Rh3": -0.022, "Rh4": 0.013}}}, "structure": {"cell": {"a": 3.797, "c": 11.456}, "sites": [["Mn", "2g", 0, 0, 0.3352], ["Rh", "1c", 0.5, 0.5, 0], ["Rh", "2e", 0, 0.5, 0.5], ["Rh", "2h", 0.5, 0.5, 0.3332], ["Rh", "4i", 0, 0.5, 0.165], ["Ir", "1a", 0, 0, 0]], "relaxed_in": "r²SCAN", "starting_structure": "a calculated one from the Alexandria database"}, "ground_state": {"method": "r²SCAN", "program": "dft", "energy_above_hull_meV_per_atom": 14, "magnetic_order": "antiferromagnetic"}, "notes_on_the_results": {"notes": ["Spin–orbit coupling is added to the collinear state by second variation. In r²SCAN the spin moments within atomic spheres are Mn ±3.73, Rh4 ±0.12 μB.", "The spins lie in the plane at right angles to c. Along c they cost 0.142 meV per magnetic atom more, so K = −0.275 MJ/m³, to within about 0.085 from the k-points and how they are summed.", "In meV per magnetic atom, the energy along [110] less that along c is made of −0.036 from spin–orbit coupling in second variation with smearing, −0.013 from removing the smearing and −0.093 from the dipolar fields between the atoms (without a sample's shape). Half the change in each element's spin–orbit energy is Mn +0.022, Rh −0.125, Ir +0.023. That splits what two elements cause together equally between them, and would add up to the first part if second order were exact. Here the shares add up to −0.080, which is far from it, so they are at best a rough guide to which element causes the anisotropy.", "Orbital moments are means over a site's atoms, projected on orthogonalised (Löwdin) atomic orbitals, in second variation, and positive where parallel to the atom's spin.", "The dipolar part is summed over the spin density of the run without spin–orbit coupling. It leaves out each atom's field on itself, taking an atom to be all the points that lie nearest to it.", "In its projected form, r²SCAN sees the spin density only along the direction that is being tested, so a tilt of the spins away from that direction has no exchange field.", "By the DFT code's own check, second variation's spin–orbit part may be off even in sign, through terms of higher order in the coupling or too coarse a k-mesh.", "The finest k-mesh has 7,776 points. The directions' energies are summed on it by tetrahedra, which have no smearing but converge more slowly with the k-mesh. The density, the spin and orbital moments and the elements' shares have a Gaussian smearing of 0.1 eV. The PAW data and the cutoff, of 627 eV, are the defaults of the DFT code."]}, "run_times": {"this_property": ["r²SCAN single point (12 atoms, 288 k-points, spin-polarised): 34 s on 8 vCPUs (Intel Xeon).", "NumPy and SciPy, dipolar sum over the spin density: 5 s on 8 vCPUs (Intel Xeon).", "r²SCAN single point with force-theorem magnetic anisotropy, continued from the converged state, 2 runs (12 atoms, 288 k-points, spin-polarised): 5.4 min (2,304-point k-mesh for the non-self-consistent bands) and 10 min (7,776-point k-mesh for the non-self-consistent bands) on 8 vCPUs (Intel Xeon).", "Together these used 2.2 vCPU-hours."]}}